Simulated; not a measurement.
{"formula": "C16H12N2S2", "space_group": "P2_1/m", "property": "spin–orbit splittings at the band edges", "method": {"name": "r²SCAN with spin–orbit coupling", "program": "dft", "known_error": "In our tests on 11 semiconductors with no atom heavier than tellurium, r²SCAN's split-off energies were typically 5% under the measured ones (in Carrier and Wei, arXiv:cond-mat/0403409), while its gaps are usually too narrow, and its spin splittings have had only one test against measurement (Sakano et al., arXiv:1205.3005)."}, "notes": ["The bands, and so the gap, were made self-consistent with spin–orbit coupling, with no atom moved.", "The crystal has an inversion, which with time reversal keeps every level twofold, so no band's spins are split.", "Coordinates of k are in the reciprocal axes of the conventional cell."], "caution": "The crystal's structure or ground state is in some doubt; see the notes after the results.", "structure": {"cell": {"a": 5.174, "b": 18.167, "c": 7.015, "beta": 110.22}, "sites": [["C", "2e", -0.003, 0.25, 0.2292], ["C", "2e", 0.8648, 0.25, 0.372], ["C", "4f", 0.0115, 0.1183, 0.215], ["C", "4f", 0.0721, 0.1856, 0.1485], ["C", "4f", 0.1201, 0.6172, 0.6386], ["C", "4f", 0.1938, 0.6805, 0.5613], ["C", "4f", 0.2059, 0.2113, 0.0085], ["C", "4f", 0.3345, 0.1758, 0.8879], ["C", "4f", 0.4668, 0.5625, 0.2819], ["H", "4f", 0.0597, 0.0666, 0.1577], ["H", "4f", 0.1621, 0.5641, 0.5847], ["H", "4f", 0.2954, 0.6786, 0.4493], ["H", "4f", 0.2617, 0.5865, 0.2193], ["H", "4f", 0.4251, 0.0848, 0.5673], ["H", "4f", 0.4514, 0.5028, 0.2877], ["N", "4f", 0.4558, 0.2133, 0.7781], ["S", "4f", 0.34, 0.0796, 0.8824]], "relaxed_in": "r²SCAN+rVV10", "starting_structure": "a measured one from the Crystallography Open Database"}, "values": {"r²SCAN_gap_without_the_coupling_eV": 1.86, "r²SCAN_gap_with_the_coupling_eV": 1.86, "valence_top_at": "zone-boundary point k = (0.5, 0, 0)", "conduction_bottom_at": "zone-boundary point k = (0.5, 0, 0)", "valence_spin_splitting_meV": 0, "valence_spin_splitting_coefficient_α_eV_Å": 0, "conduction_spin_splitting_meV": 0, "conduction_spin_splitting_coefficient_α_eV_Å": 0}, "ground_state": {"method": "r²SCAN+rVV10", "program": "dft", "energy_above_hull_meV_per_atom": 219, "magnetic_order": "none"}, "notes_on_the_results": {"notes": ["Without the coupling, neither edge is a threefold level that lies clear of the other bands, so no split-off energy is given.", "The remaining notes are on the crystal's structure and ground state.", "In our tests on crystals of molecules, so narrow a gap in r²SCAN+rVV10 was typically 25 to 40% narrower than HSE06's, which may itself be too narrow."]}, "run_times": {"this_property": ["r²SCAN single point, 2 runs (64 atoms): 6 s (20 k-points) and 16 s (84 k-points) on 16 vCPUs (AMD EPYC).", "r²SCAN single point with band energies, 2 runs (64 atoms, 20 k-points): 5 s (bands at 5 k-points) and 16 s (bands at 52 k-points) on 16 vCPUs (AMD EPYC).", "r²SCAN+SOC single point with band energies (64 atoms, 20 k-points, with a search for the band edges over many further k-points): 26 s on 16 vCPUs (AMD EPYC).", "Together these used 18 vCPU-minutes."]}}